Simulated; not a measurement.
{"formula": "LiFeP", "space_group": "P4/nmm", "property": "phonon-limited electrical resistivity", "method": {"name": "An attempt at harmonic phonons and their coupling to the electrons by linear response in r²SCAN, without spin–orbit coupling, and then at the Boltzmann equation, whose result our own script scales to the converged plasma energy", "program": "dft", "known_error": "In our tests it gave 0.35 to 1.6 times the measured resistivities of 37 compounds, and typically 0.85 times."}, "notes": ["The DFT code relaxed the crystal again in r²SCAN, where its volume is 6.2% smaller and its atoms move by up to 0.11 Å. Linear response gave its harmonic phonons and their coupling to the electrons, on a mesh that stands for a supercell 11 Å wide. The electrons' smearing of 0.4 eV, with which the phonons were calculated, can hide a weak charge-density wave. For the sums over the Fermi surface, the phonons and their coupling were interpolated onto a much denser mesh.", "The remaining notes are on the crystal's structure and ground state.", "In square sheets of Fe in tetrahedra, r²SCAN gives moments that are too large, and often a gap. Real crystals with such sheets are mostly metals, with smaller moments or, as in FeSe and LiFeAs, no magnetic order.", "r²SCAN can give a metal moments that are too large, or that the real one lacks, and can choose the wrong order."], "caution": "The crystal's structure or ground state is in some doubt; see the notes after the results.", "structure": {"origin_choice": 2, "cell": {"a": 3.733, "c": 6.026}, "sites": [["Li", "2c", 0.25, 0.25, 0.349], ["Fe", "2a", 0.75, 0.25, 0], ["P", "2c", 0.25, 0.25, 0.7783]], "relaxed_in": "r²SCAN", "starting_structure": "a calculated one from the Materials Project"}, "values": {"resistivity_300K_microohm_cm": null}, "measured": ["The measured resistivity is 310 μΩ cm, in the basal plane, at 300 K, by electrical transport measurements, on a single crystal (Kasahara et al., arXiv:1112.5597, 2011).", "A measured resistivity includes scattering by defects, and in a magnet by spins."], "ground_state": {"method": "r²SCAN", "program": "dft", "energy_above_hull_meV_per_atom": 0, "magnetic_order": "antiferromagnetic"}, "notes_on_the_results": {"notes": ["No value is given. The ground state has moments, which a run in PBEsol didn't keep, and this calculation is of the crystal without them.", "The run for the linear response has 4.2 times as many states at the Fermi level as the ground state's, so its coupling could be that of another state. Relaxed again, its volume is 6.2% smaller and its atoms move by up to 0.11 Å. The run's numbers follow all the same. They may be far off.", "By the Boltzmann equation, phonons give a perfect crystal 19.5 μΩ cm at 300 K, as the inverse of its mean conductivity. It is 13.7 in the plane of a and b, and 143 along c.", "Carriers, in r²SCAN: a plasma energy of 3.00 eV, 0.46 states per eV per atom at the Fermi level, and a root mean square speed of 0.31 × 10⁶ m/s. The plasma energy is a root mean square over directions. It is 3.59 in the plane of a and b, and 1.10 along c.", "Scattering: λ = 0.16, and λ_tr = 0.19 with each collision counted by how much it turns the current. Half of λ_tr comes from phonons under 30.2 meV. The lifetime, by Drude's formula, is 27.8 fs.", "In μΩ cm, the resistivity is 1207 λ_tr over the square of the plasma energy in eV, times 0.88 for how fully 300 K excites the phonons, and times 0.88 for the rest: the current favours the states that scatter least, and the bands change within kT of the Fermi level. With only the temperature and the phonons' excitation changed, as in Ziman's formula, it rises by 0.416% per K at 300 K, and falls to 1.63 μΩ cm at 77 K, where that formula errs high. Half of the resistivity at 77 K comes from phonons under 19.7 meV.", "The mean free path, weighted by the current, is 9.95 nm. A square wire 8 nm wide along a, the best of three directions at right angles, would have 25.1 μΩ cm, if its walls scatter every electron diffusely. Wires in other directions may differ: in our two tests on cubic metals, they gave up to 7% more in NiAl, and about twice as much in ReO₃.", "By Drude's formula, the resistivity is scaled from the plasma energy on the Fermi surface's mesh to the converged one. The mean free path isn't scaled, and its change with the mesh isn't given. With an eighth of the points on the mesh for the Fermi surface, the resistivity comes out within 1%, and the wire's differs by under 1%. The density of states on the mesh for the Fermi surface is 9% above the converged one, so λ is probably about as much too high. The figure that is given for the states at the Fermi level is the converged one, and not the mesh's. There were 2 runs, in which the phonons' mesh, the k-points and the Fermi surface's mesh stood for supercells of the following widths. At 11, 33 and 88 Å, the Fermi surface wasn't well resolved, and λ was 0.16. The run at 11, 33 and 132 Å gave this result. The phonons' own mesh wasn't refined. At q = (0.5, 0, 0), q = (0.5, 0, 0.5), q = (0.5, 0.5, 0) and q = (0.5, 0.5, 0.5) in the reciprocal axes of the cell that is given, where a distortion would double the primitive cell, the phonons are merely interpolated, so an instability there could be missed.", "The remaining notes are on the crystal's structure and ground state.", "Learned potentials relaxed some other structures of this formula and put them higher, and DFT didn't calculate them, so one may still be lower.", "In its magnetic order, a distortion strains the crystal by up to 1.5%, which is averaged out in the structure that is given."]}, "run_times": {"this_property": ["r²SCAN single point, 2 runs (6 atoms): 4 s (100 k-points) and 10 s (1,210 k-points) on 4 vCPUs (AMD EPYC).", "r²SCAN relaxation (6 atoms, 432 k-points, 7 steps): 13 s on 4 vCPUs (AMD EPYC).", "r²SCAN DFPT electron–phonon coupling with its ground state, Boltzmann resistivity and Eliashberg equations (6 atoms, 486 k-points, 18-point q-mesh, 9,216-point fine k- and q-mesh): 9.7 min on 16 vCPUs (AMD EPYC).", "r²SCAN DFPT electron–phonon coupling with its ground state, Boltzmann resistivity and Eliashberg equations (6 atoms, 486 k-points, 18-point q-mesh, 31,104-point fine k- and q-mesh): 5.8 min on 60 vCPUs (Intel Xeon).", "Together these used 8.4 vCPU-hours."]}}